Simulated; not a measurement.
{"formula": "Rb2Sn2BiP", "space_group": "P3m1", "property": "plasma frequency and Fermi velocity", "method": {"name": "r²SCAN+rVV10", "program": "The DFT code and BoltzTraP2 26.3.1", "known_error": "In our tests on 28 metals, its plasma frequencies missed the measured ones by 13% in the median and were mostly too high, most of all in the magnets Fe and FeSn, at 1.7 and 2.6 times the measured."}, "notes": ["BoltzTraP2 interpolated the bands from 680 irreducible k-points. The sums over the Fermi surface are at 300 K, without spin–orbit coupling. The plasma frequency is Drude's, unscreened. All electrons are taken to have one mean free path λ, which isn't calculated. Correlations that make electrons heavier are left out."], "caution": "Some of these results are doubtful; see the notes after them.", "values": {"plasma_frequency_eV": 0.33, "rms_fermi_velocity_1e5_m_per_s": 2.24, "resistivity_times_mean_free_path_1e-16_ohm_m2": null, "lowest_plasma_frequency_eV": 0.04, "highest_plasma_frequency_eV": 0.4, "resistivity_times_mean_free_path_along_best_axis_1e-16_ohm_m2": 772, "resistivity_times_mean_free_path_along_worst_axis_1e-16_ohm_m2": null}, "structure": {"cell": {"a": 4.283, "c": 13.381}, "sites": [["Rb", "1a", 0, 0, 0], ["Rb", "1b", "1/3", "2/3", 0.4697], ["Sn", "1c", "2/3", "1/3", 0.2601], ["Sn", "1c", "2/3", "1/3", 0.7877], ["Bi", "1a", 0, 0, 0.672], ["P", "1b", "1/3", "2/3", 0.1734]], "relaxed_in": "r²SCAN+rVV10", "starting_structure": "a calculated one from the Open Quantum Materials Database"}, "ground_state": {"method": "r²SCAN+rVV10", "program": "dft", "energy_above_hull_meV_per_atom": 47, "magnetic_order": "none"}, "notes_on_the_results": {"notes": ["The plasma frequency is 0.40 eV in the ab plane and 0.04 along c, with a root mean square of 0.33. On their own k-mesh, these sums have 0.029 states per eV and atom at the Fermi level.", "The resistivity times λ is 772 × 10⁻¹⁶ Ω m² in the ab plane and 83000 along c, with a harmonic mean of 1200. A product of over 999 isn't given as a value, since it is only rough, and the k-mesh's noise can make it far too low.", "A plasma frequency under 0.2 eV may be mostly the k-mesh's noise.", "In this method it has few carriers, whose number rests on a slight overlap of the bands, so these figures are only rough.", "The remaining notes are on the crystal's structure and ground state.", "The ground state's bands, in r²SCAN+rVV10, touch or overlap only slightly, and that functional can close a real gap."]}, "run_times": {"this_property": ["r²SCAN+rVV10 single point with band energies (6 atoms, 225 k-points, bands at 54 k-points): 31 s on 4 vCPUs (Intel Xeon).", "r²SCAN+rVV10 single point with band energies, 6 runs (6 atoms, 225 k-points): from 7 s to 29 s (both of those: bands at 320 k-points) on 16 vCPUs, summing to 93 s.", "BoltzTraP2, band interpolation and Boltzmann transport, 4 runs (6 atoms, 3 bands): from 2 s (54 irreducible k-points) to 3 s (680 irreducible k-points) on 4 vCPUs (AMD EPYC), summing to 9 s.", "Together these used 27 vCPU-minutes."]}}